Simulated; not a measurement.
{"material": "A free film of monoclinic (P2₁/c) HfO2 with (011) faces, 8 layers of cations thick, at its crystal's own lattice, with 4 × (H2O taken up) on each face of the cell", "series": ["A free film of monoclinic (P2₁/c) HfO2 with (011) faces, 8 layers of cations thick, at its crystal's own lattice, with both faces ended alike. What changes is the ending.", "A free film of monoclinic (P2₁/c) HfO2 with (011) faces, 8 layers of cations thick, at its crystal's own lattice, with n × (H2O taken up) on each face of the cell. What changes is the number n.", "A free film of a compound in the phase monoclinic (P2₁/c) with (011) faces, 8 layers of cations thick, at its crystal's own lattice, with 4 × (H2O taken up) on each face of the cell. What changes is the compound.", "A free film of HfO2 with faces that come from the fluorite cube's {110}, 8 layers of cations thick, at its crystal's own lattice, with 4 × (H2O taken up) on each face of the cell. What changes is the phase and its face."], "method": "Plane-wave PAW DFT in VASP 6.6.1, with static nuclei and a 600 eV cutoff, on a neutral periodic film of Hf16O40H16 with 14 Å of vacuum and a dipole correction. It was cut from the crystal's r²SCAN+rVV10 structure (indexed on a cell of 5.087, 5.183 and 5.249 Å at 90.0°, 99.3° and 90.0°), with a face of 5.087 × 7.377 Å at 83.4°. Energies are on a 3×1 k-mesh that is shifted off Γ. Levels are on a 2×2 one with Γ, which can miss a band's edge, and so are HSE06's energies, as differences from r²SCAN+rVV10's. One-shot HSE06 is HSE06's energy and levels on r²SCAN+rVV10's orbitals, without self-consistency. There is no vibrational energy, substrate or electrode. The learned potential PET-MAD, with an electrostatic term of ours, relaxed 1083 arrangements of a face on 2 cuts of the crystal, with the inside held, and then 64 whole films. With its steps, r²SCAN+rVV10 relaxed 6 structures, and this is the lowest that keeps the phase. The others ended +0.02, +0.05, +0.22, +0.30 and +0.35 eV from it. No larger cell was searched, and no other phase unless the film fell into it. Every atom was free, with no symmetry. The other functionals' values are single points on that structure and on its crystal's. By our own marks, a film keeps its phase if at most a twentieth of its middle layers' bonds break, as few are new, and as vectors they lie within 0.42 Å of the crystal's on average. A bond that moves by over 1.2 Å counts as broken.", "known_errors": ["r²SCAN+rVV10's adsorption energies of water, with no vibrations, against 10 heats measured on oxides' powders: 39% off on average (our mark is 25%), and 10 are too large in size; the changes between them are 59% off (mark 50%), and 26 of 33 go the right way. This missed our marks.", "r²SCAN+rVV10's adsorption energies of water and ammonia, with no vibrations, against 6 from thermal desorption off single faces of TiO2 and MgO: 24% off on average (our mark is 25%), and 5 are too large in size; the changes between them are 40% off (mark 50%), and 6 of 6 go the right way. This met our marks.", "r²SCAN+rVV10's surface energies with water, against 7 measured on powders: 62% off on average (our mark is 25%), and 0 are too large in size; the changes between them are 92% off (mark 50%), and 13 of 17 go the right way. This missed our marks.", "The crystals' ionisation energies in HSE06, one-shot or self-consistent, against 9 from photoemission on oxides and GaN: 7% off on average (our mark is 10%), and 3 are too large in size; the changes between them are 71% off (mark 50%), and 24 of 27 go the right way. This missed our marks.", "A search with twice the effort, from another seed, found a lower form, by over 0.02 J/m², in 3 of 34 films with an ending or moved ions that keep their phase. The largest gain was 0.09 J/m², or 8% of their mean surface energy.", "The records give the forms so found, but a film with no such start may have missed as much.", "With hydrogen on the faces, the levels depend on which of several nearly tied arrangements is lowest. In 33 of our first 94 watered films with several forms, those within 0.1 eV of each other differed by over 0.5 eV in the vacuum's step, and by up to 1.9 eV, or 30% of an ionisation energy.", "In PBEsol, Quantum ESPRESSO's energies for each area differ from VASP's by 1.1% on average, in 82 of our bare films.", "On average over the 348 of our bare HfO2 films that had both, one-shot HSE06 differs from self-consistent HSE06 by 0.3% in the energy for each area, +0.05 eV (+0.6%) in the ionisation energy and +0.13 eV (+2.5%) in the gap.", "Another code, our DFT code, with its own PAW files, puts the polar, antipolar and tetragonal crystals' r²SCAN+rVV10 energies over the monoclinic's within 2.1 meV per cation of VASP's, and within 3.5%."], "doubts": ["Some of these results are doubtful; see the notes after them."], "thickness_at_the_crystal's_density_nm": 1.47, "r²SCAN+rVV10_phase": "Of the 78 bonds that its middle has as cut, it has broken 0, and it has made 0 new. As vectors they lie 0.07 Å from the crystal's. The coordination there is 6.7. So it keeps its phase.", "energies": {"about": "The film's energy over that of its crystal and the gases, for the area of its two faces, so it's their mean. The cell takes up 8 H2O, as free molecules at 0 K.", "surface_energy_J_per_m2": {"r²SCAN+rVV10": -0.535, "r²SCAN": -0.539, "PBEsol": -0.607, "LDA": -1.026, "one-shot HSE06": -0.388}, "the_compound's_usual_phase": "monoclinic (P2₁/c)", "the_film's_energy_over_that_phase's_crystal_and_the_gases_meV_per_cation": {"r²SCAN+rVV10": -155.5, "r²SCAN": -156.6, "PBEsol": -176.4, "LDA": -298.4, "one-shot HSE06": -112.9}, "coverage": "10.73 × (H2O taken up) per nm²", "energy_of_the_change_from_the_bare_film_eV": {"for": "each (H2O taken up)", "r²SCAN+rVV10": -1.465, "r²SCAN": -1.332, "PBEsol": -1.303, "LDA": -1.663, "one-shot HSE06": -1.165, "methods_agree_on_the_sign": "yes"}}, "r²SCAN+rVV10_stress": {"about": "The film's stress beyond its crystal's, as the mean of its two faces. It's positive where a face would shrink, and x is along the cell's first axis.", "surface_stress_N_per_m": {"xx": -0.05, "yy": 0.23, "xy": 0.35}}, "levels_eV": {"the_top's_vacuum_over_the_bottom's": {"r²SCAN+rVV10": 0.01, "r²SCAN": 0.01, "PBEsol": 0.01, "LDA": 0.01}, "about_the_edges": "Against the vacuum beside each face. The film's own edges are its last filled and first empty levels, wherever in the film they lie. The crystal's edges are those of the bulk, placed by the mean potential at the middle layers' cations, so they leave out surface states and confinement.", "the_film's_own_edges": {"r²SCAN+rVV10": {"top": {"ionisation_energy": 5.25, "electron_affinity": 0.6}, "bottom": {"ionisation_energy": 5.25, "electron_affinity": 0.6}, "gap": 4.65}, "one-shot HSE06": {"top": {"ionisation_energy": 5.99, "electron_affinity": 0.64}, "bottom": {"ionisation_energy": 5.98, "electron_affinity": 0.64}, "gap": 5.35}}, "the_crystal's_edges": {"r²SCAN+rVV10": {"top": {"ionisation_energy": 5.23, "electron_affinity": 0.68}, "bottom": {"ionisation_energy": 5.23, "electron_affinity": 0.67}, "gap": 4.56}, "one-shot HSE06": {"top": {"ionisation_energy": 5.97, "electron_affinity": 0.21}, "bottom": {"ionisation_energy": 5.96, "electron_affinity": 0.21}, "gap": 5.75}}, "change_in_the_crystal's_ionisation_energy_from_the_bare_film_as_the_faces'_mean": {"r²SCAN+rVV10": -1.13, "one-shot HSE06": -1.14, "methods_agree_on_the_sign": "yes"}}, "r²SCAN+rVV10_structure": {"about": "Coordinations are Hoppe's effective ones, with their weighted bond lengths. An anion's charge is Bader's, with its hydrogens'. A face's anions are those down to 1.2 Å under its outer layer of cations.", "space_group_within_0.05_A": "P-1", "its_cut_leaves_two_like_faces": true, "the_crystal": {"coordination": 6.8, "bond_A": 2.125, "bader_charge_e": 2.65, "anions": ["4 O on 3 cations at 2.08 Å, -1.30 e", "4 O on 4 cations at 2.19 Å, -1.35 e"]}, "layers_of_cations_from_the_top": {"coordination": [6.7, 6.7, 6.7, 6.7, 6.7, 6.7, 6.7, 6.7], "bond_A": [2.126, 2.121, 2.125, 2.122, 2.122, 2.125, 2.121, 2.126], "bader_charge_e": [2.68, 2.66, 2.65, 2.65, 2.65, 2.65, 2.66, 2.68]}, "spacings_between_them_A": [1.568, 2.121, 1.551, 2.133, 1.551, 2.121, 1.568], "their_changes_from_the_crystal's_percent": [2.9, -0.9, 1.8, -0.3, 1.8, -0.9, 2.9], "each_face's_anions_and_any_foreign_ones_inside": {"top": ["3 O on 3 cations at 2.08 Å, -1.30 e", "2 OH on 1 cation at 2.10 Å, -0.69 e", "1 OH on 2 cations at 2.10 Å, -0.67 e", "1 OH on 3 cations at 2.26 Å, -0.69 e", "1 OH2 on 0 cations, -0.03 e", "1 OH2 on 1 cation at 2.29 Å, -0.01 e"], "bottom": ["3 O on 3 cations at 2.08 Å, -1.30 e", "2 OH on 1 cation at 2.10 Å, -0.69 e", "1 OH on 2 cations at 2.10 Å, -0.67 e", "1 OH on 3 cations at 2.26 Å, -0.69 e", "1 OH2 on 0 cations, -0.03 e", "1 OH2 on 1 cation at 2.29 Å, -0.01 e"]}, "cell_A": [[5.087, 0.0, 0.0], [0.849, 7.328, 0.0], [0.0, 0.0, 34.2]], "fractional_positions": {"H": "0.0343 0.4743 0.7957; 0.8448 0.4327 0.7597; 0.4065 0.9871 0.7584; 0.4678 0.4037 0.7544; 0.8733 0.7294 0.7537; 0.0386 0.8867 0.7413; 0.1537 0.5106 0.7213; 0.0111 0.1062 0.7116; 0.9064 0.3969 0.2886; 0.7631 0.9920 0.2788; 0.8789 0.6166 0.2589; 0.0444 0.7736 0.2465; 0.4488 0.0994 0.2458; 0.5108 0.5171 0.2418; 0.0713 0.0703 0.2404; 0.8833 0.0281 0.2043", "O": "0.9962 0.5062 0.7689; 0.8512 0.8543 0.7433; 0.6255 0.3484 0.7416; 0.3233 0.9494 0.7350; 0.2283 0.4931 0.6954; 0.8765 0.1140 0.6912; 0.7407 0.6321 0.6829; 0.4153 0.1495 0.6638; 0.2641 0.8338 0.6605; 0.9054 0.3532 0.6355; 0.8087 0.8840 0.6315; 0.4191 0.4809 0.6274; 0.3252 0.0041 0.5880; 0.9429 0.6171 0.5843; 0.8479 0.1373 0.5787; 0.4835 0.6600 0.5561; 0.3484 0.3372 0.5523; 0.9914 0.8604 0.5284; 0.8866 0.3827 0.5241; 0.5151 0.9926 0.5190; 0.4021 0.5106 0.4812; 0.0307 0.1204 0.4762; 0.9258 0.6427 0.4718; 0.5689 0.1659 0.4479; 0.4339 0.8431 0.4441; 0.0693 0.3658 0.4215; 0.9744 0.8861 0.4159; 0.5919 0.4988 0.4122; 0.4983 0.0224 0.3728; 0.1086 0.6191 0.3688; 0.0120 0.1499 0.3647; 0.6532 0.6693 0.3398; 0.5022 0.3537 0.3364; 0.1767 0.8709 0.3174; 0.0408 0.3892 0.3090; 0.6889 0.0099 0.3048; 0.5940 0.5546 0.2652; 0.2910 0.1545 0.2586; 0.0663 0.6487 0.2569; 0.9201 0.9969 0.2312", "Hf": "0.5904 0.9020 0.6888; 0.6032 0.3721 0.6802; 0.0608 0.6225 0.6439; 0.0891 0.0803 0.6334; 0.6684 0.4142 0.5816; 0.6841 0.8735 0.5717; 0.1541 0.1249 0.5354; 0.1613 0.5833 0.5272; 0.7560 0.9199 0.4730; 0.7631 0.3782 0.4649; 0.2332 0.6296 0.4285; 0.2490 0.0889 0.4186; 0.8282 0.4228 0.3668; 0.8565 0.8807 0.3563; 0.3141 0.1311 0.3200; 0.3269 0.6012 0.3114"}}, "notes_on_the_results": {"doubts": ["The first empty level of the film lies so near the vacuum's that it may be a state of the vacuum.", "Some of its molecules are on no cation, and can turn at little cost, so its levels and the vacuum's step are those of just one of many nearly tied arrangements."]}, "run_times": ["a crystal's r²SCAN+rVV10 relaxation in VASP, with steps from PET-MAD (12 atoms): 473 s on 16 vCPUs (AMD EPYC).", "a search of the faces with the learned potential PET-MAD, 7 runs (48 to 72 atoms): 98 to 903 s each on 16 vCPUs (AMD EPYC, Intel Xeon).", "a film's r²SCAN+rVV10 relaxation in VASP, with steps from PET-MAD, 4 runs (48 to 72 atoms): 456 to 1,138 s each on 16 vCPUs (AMD EPYC, Intel Xeon).", "a film's r²SCAN+rVV10 relaxation in VASP, with steps from PET-MAD, 3 runs (72 atoms): 961 to 1,547 s each on 32 vCPUs (AMD EPYC, Intel Xeon).", "relaxations with the learned potential PET-MAD, 5 runs (48 to 72 atoms): 20 to 47 s each on 8 vCPUs (AMD EPYC, Intel Xeon).", "a film's single points in VASP, in r²SCAN+rVV10, r²SCAN, PBEsol and the LDA, with Bader's charges by critic2 (72 atoms): 801 s on 32 vCPUs (AMD EPYC).", "a film's one-shot HSE06 single point in VASP, after one in r²SCAN+rVV10, 2 runs (48 to 72 atoms): 457 to 1,447 s each on 16 vCPUs (AMD EPYC, Intel Xeon).", "a crystal's single points in VASP, in r²SCAN+rVV10, r²SCAN, PBEsol and the LDA, with Bader's charges by critic2 (12 atoms): 224 s on 8 vCPUs (AMD EPYC).", "a crystal's one-shot HSE06 single point in VASP, after one in r²SCAN+rVV10, 2 runs (12 atoms): 135 to 172 s each on 8 vCPUs (AMD EPYC).", "a crystal's single points in VASP, in r²SCAN+rVV10, r²SCAN, PBEsol and the LDA, with Bader's charges by critic2 (12 atoms): 176 s on 16 vCPUs (AMD EPYC).", "a film's single points in VASP, in r²SCAN+rVV10, r²SCAN, PBEsol and the LDA, with Bader's charges by critic2 (48 atoms): 907 s on 16 vCPUs (AMD EPYC).", "a film's HSE06 single point in VASP, after one in r²SCAN+rVV10 (48 atoms): 3,229 s on 32 vCPUs (AMD EPYC).", "a crystal's HSE06 single point in VASP, after one in r²SCAN+rVV10 (12 atoms): 598 s on 32 vCPUs (AMD EPYC).", "a molecule's r²SCAN+rVV10 relaxation in VASP, and its single points in the other functionals (3 atoms): 457 s on 16 vCPUs (AMD EPYC)."]}